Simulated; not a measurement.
{"formula": "GaV2O4", "space_group": "I4_1/amd", "property": "magnetocrystalline anisotropy and orbital moments", "method": {"name": "r²SCAN with spin–orbit coupling, by second variation with a local stand-in for r²SCAN's exchange–correlation kernel in the spins' response", "program": "dft", "known_error": "On 20 ferromagnetic metals in our tests, given their measured structures and orders, it had the measured easy direction for 15 and the anisotropy constant within a factor of two for 10, but another order can reverse its sign."}, "notes": ["The finest k-mesh has 1,960 points, with 90 empty bands and a smearing of 0.1 eV.", "The remaining notes are on the crystal's structure and ground state.", "r²SCAN+U can choose the wrong magnetic order, or give one to a crystal that really has none."], "caution": "The crystal's structure or ground state is in some doubt; see the notes after the results.", "values": {"anisotropy_constant_MJ_per_m3": null}, "structure": {"origin_choice": 2, "cell": {"a": 5.874, "c": 8.524}, "sites": [["Ga", "4a", 0, 0.75, 0.125], ["V", "8d", 0, 0, 0.5], ["O", "16h", 0, 0.0049, 0.2541]], "relaxed_in": "r²SCAN+U (U = 1 eV on V)", "starting_structure": "a calculated one from the Open Quantum Materials Database"}, "ground_state": {"method": "r²SCAN+U", "program": "dft", "energy_above_hull_meV_per_atom": 0, "magnetic_order": "antiferromagnetic"}, "notes_on_the_results": {"notes": ["None of the figures below is given as a value, since it is an oxide or a halide that comes out as a metal, which is often false and then spoils the anisotropy.", "Spin–orbit coupling is added to the collinear state by second variation. In r²SCAN the spin moments within atomic spheres are V ±1.79 μB. This calculation leaves out the U, so its moments and gap differ from the ground state's.", "The spins come out lying in the plane at right angles to c. Along c they cost 0.073 meV per magnetic atom more, so K = −0.317 MJ/m³, to within about 0.008 from the k-points and their smearing. The order has less symmetry than the crystal, and these directions are for one of its domains.", "Orbital moments within atomic spheres, in second variation, with the spins along c and then along [110], and positive where parallel to the atom's spin: V −0.013 and −0.031 μB.", "In the calculated order, spins are parallel out to 2.94 Å, and opposed in all of the V–V pairs at 2.98 Å. The real crystal's pattern can be another.", "The remaining notes are on the crystal's structure and ground state.", "The crystal comes out as a metal with its U, which suits insulators: a U favours moments, and an order of charges or orbitals that would open a gap can be missed."]}, "run_times": {"this_property": ["r²SCAN single point with force-theorem magnetic anisotropy, 2 runs (14 atoms, 245 k-points, spin-polarised): 64 s and 2.0 min (1,960-point k-mesh for the non-self-consistent bands) on 16 vCPUs (AMD EPYC).", "pymatgen, Ewald sums of magnetic dipoles: 1 s on 4 vCPUs (AMD EPYC).", "Together these used 49 vCPU-minutes."]}}